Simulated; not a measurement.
{"formula": "SrRu2Ga2B", "space_group": "P4/mmm", "property": "optical response and colour of a metal", "method": {"name": "r²SCAN", "program": "dft", "known_error": "In our tests on 21 metals, its reflectance near 633 nm missed the measured one by 4 percentage points in the median, but by 19 to 28 in copper, TiN and AuAl₂, and in an earlier test by 38 in VN."}, "notes": ["The spectrum is that of independent particles, without local fields or spin–orbit coupling. The free electrons' damping isn't calculated, but taken as 0.1 eV. The transitions between bands are smeared by 0.1 eV, and their lifetimes, which would smooth peaks and dips, are left out.", "A reflectance is a flat surface's at normal incidence, and the colour is that of its mirror reflection in daylight. They and ε are means over polarisations. The film is free-standing and has that mean ε, and the sunlight is AM1.5G. The sphere is far smaller than the wavelength, and a value for a range is a mean over photon energy. The dip is the lowest clear local minimum from 390 to 750 nm, and its place is only rough.", "The lowest plasmon is taken as the first energy at which ε₁ rises through zero with an ε₂ under 2, or under 5 if that zero is sharp. The strongest peak of energy loss can lie far higher. Over 8 eV ε₁ often grazes zero, so the plasmon can be many eV wide, and another zero could have counted. Its energy hasn't been tested against measurement."], "structure": {"cell": {"a": 4.198, "c": 5.689}, "sites": [["Sr", "1a", 0, 0, 0], ["Ru", "2e", 0, 0.5, 0.5], ["Ga", "2h", 0.5, 0.5, 0.2421], ["B", "1b", 0, 0, 0.5]], "relaxed_in": "r²SCAN", "starting_structure": "a calculated one from the Alexandria database"}, "values": {"unscreened_plasma_energy_of_free_electrons_eV": 3.92, "least_unscreened_plasma_energy_over_polarisations_eV": 3.69, "polarisation_of_plasmon_and_onset": "none, as they are those of the mean ε", "lowest_plasmon_eV": 14.85, "interband_onset_eV": null, "reflectance_percent": {"450 nm": 37, "550 nm": 40, "633 nm": 39, "650 nm": 38}, "permittivity_at_633_nm": {"ε1": 7.8, "ε2": 11}, "dip_in_reflectance": {"wavelength_nm": 740, "reflectance_percent": 34}, "interband_ε2": {"0.5 eV": 13, "0.75 eV": 20, "1 eV": 26, "1.25 eV": 15, "1.5 eV": 9.8, "2 eV": 12, "3 eV": 9.7, "5 eV": 7.7}, "colour_CIELAB": {"L*": 70, "a*": -3, "b*": 3, "C*": 5}, "sunlight_absorbed_by_an_opaque_piece_percent": 54, "daylight_through_a_10_nm_film_percent": 34, "width_of_hyperbolic_range_eV": 0.0, "absorption_of_a_small_sphere_in_water_um2_per_um3": {"400 to 700 nm": 15, "700 to 1350 nm": 9.1}, "mean_interband_ε2_from_800_to_2500_nm": 18}, "ground_state": {"method": "r²SCAN", "program": "dft", "energy_above_hull_meV_per_atom": 0, "magnetic_order": "none"}, "notes_on_the_results": {"notes": ["The free electrons' plasma energy is 3.92 eV (4.0 across c and 3.7 along c). The mean ε₁ first rises through zero at 0.78 eV, but with an ε₂ of 24 that is too damped to count as a plasmon. The lowest zero that is sharp, or has little loss, is the plasmon at 14.85 eV.", "Up to 8 eV, the mean ε₂ of the transitions between bands has local peaks of 25 at 1.0 eV, 13 at 2.2 eV and 12 at 3.4 eV. It is already over 1 at 0.3 eV, the lowest energy that is looked at, so no onset is given. A clear window, in which it stays under 1 just above the plasmon, is looked for only where the plasmon lies under 5 eV.", "At 633 nm, depending on the polarisation, it reflects 38% across c and 41% along c, a contrast of 3 points.", "Between 0.5 and 5 eV, a small sphere of it in water absorbs with its most prominent peak at 1.52 eV, where its cross-section for each volume is 14 μm² per μm³ and ε is −0.34 + 8.8i for the polarisation that absorbs most. By 5 eV that cross-section has risen further, to 61. The sphere's plasmon needs ε₁ near −3.5 and a small ε₂.", "From 4.05 eV to 5.13 eV, ε₁ is negative for one polarisation and positive for another, and that is the widest of several such stretches. But to count as hyperbolic it has to be larger in size than ε₂ in both, and no such range is 0.05 eV wide. Within that stretch it comes nearest at 4.51 eV, where ε is 1.8 + 10i across c and −1.7 + 9.5i along c."]}, "run_times": {"this_property": ["r²SCAN single point with independent-particle optics (6 atoms, 576 k-points, 83 bands, k·p interpolation between the k-points): 57 s on 4 vCPUs (AMD EPYC)."]}}